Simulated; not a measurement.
{"formula": "CeRuSn", "space_group": "C2/m", "property": "optical response and colour of a metal", "method": {"name": "r²SCAN", "program": "dft", "known_error": "In our tests on 21 metals, its reflectance near 633 nm missed the measured one by 4 percentage points in the median, but by 19 to 28 in copper, TiN and AuAl₂, and in an earlier test by 38 in VN."}, "notes": ["The spectrum is that of independent particles, without local fields or spin–orbit coupling. The free electrons' damping isn't calculated, but taken as 0.1 eV. The transitions between bands are smeared by 0.1 eV, and their lifetimes, which would smooth peaks and dips, are left out.", "A reflectance is a flat surface's at normal incidence, and the colour is that of its mirror reflection in daylight. They and ε are means over polarisations. The film is free-standing and has that mean ε, and the sunlight is AM1.5G. The sphere is far smaller than the wavelength, and a value for a range is a mean over photon energy. The dip is the lowest clear local minimum from 390 to 750 nm, and its place is only rough.", "Correlation, which makes the electrons of a narrow f band heavier, is left out, so the real plasma energies are probably lower. r²SCAN misplaces the f levels of Ce, so the transitions from or to them are unreliable.", "The lowest plasmon is taken as the first energy at which ε₁ rises through zero with an ε₂ under 2, or under 5 if that zero is sharp. The strongest peak of energy loss can lie far higher. Over 8 eV ε₁ often grazes zero, so the plasmon can be many eV wide, and another zero could have counted. Its energy hasn't been tested against measurement.", "The remaining notes are on the crystal's structure and ground state.", "r²SCAN leaves the 4f electron of trivalent Ce at the Fermi level, which can make an insulator a metal. A partly filled 4f shell has several states in r²SCAN, and a calculation can end in one that is up to 0.1 eV per atom above the lowest."], "structure": {"cell": {"a": 11.83, "b": 4.826, "c": 5.003, "beta": 106.02}, "sites": [["Ce", "4i", 0.1347, 0, 0.3368], ["Ru", "4i", 0.1872, 0, 0.8074], ["Sn", "4i", 0.4141, 0, 0.1744]], "relaxed_in": "r²SCAN", "starting_structure": "a calculated one from the Materials Project"}, "values": {"unscreened_plasma_energy_of_free_electrons_eV": 1.64, "least_unscreened_plasma_energy_over_polarisations_eV": 1.26, "polarisation_of_plasmon_and_onset": "in the direction in which the crystal conducts best", "lowest_plasmon_eV": 13.74, "interband_onset_eV": null, "reflectance_percent": {"450 nm": 45, "550 nm": 49, "633 nm": 49, "650 nm": 48}, "permittivity_at_633_nm": {"ε1": 8.1, "ε2": 20}, "dip_in_reflectance": {"wavelength_nm": 420, "reflectance_percent": 43}, "interband_ε2": {"0.5 eV": 38, "0.75 eV": 30, "1 eV": 27, "1.25 eV": 26, "1.5 eV": 25, "2 eV": 20, "3 eV": 15, "5 eV": 11}, "colour_CIELAB": {"L*": 75, "a*": -1, "b*": 4, "C*": 4}, "sunlight_absorbed_by_an_opaque_piece_percent": 49, "daylight_through_a_10_nm_film_percent": 23, "width_of_hyperbolic_range_eV": 0.0, "absorption_of_a_small_sphere_in_water_um2_per_um3": {"400 to 700 nm": 13, "700 to 1350 nm": 4.7}, "mean_interband_ε2_from_800_to_2500_nm": 28}, "ground_state": {"method": "r²SCAN", "program": "dft", "energy_above_hull_meV_per_atom": 0, "magnetic_order": "none"}, "notes_on_the_results": {"notes": ["The free electrons' plasma energy is 1.64 eV (1.9 perpendicular to the bc plane, 1.7 along b and 1.3 along c). The plasmon is given for light polarised in the direction in which the crystal conducts best. That polarisation's ε₁ first rises through zero at 0.28 eV, but with an ε₂ of 69 that is too damped to count as a plasmon. The lowest zero that is sharp, or has little loss, is the plasmon at 13.74 eV.", "For light polarised in the direction in which the crystal conducts best, the ε₂ of the transitions between bands is already over 1 at 0.3 eV, the lowest energy that is looked at, so no onset is given. A clear window, in which it stays under 1 just above the plasmon, is looked for only where the plasmon lies under 5 eV.", "At 633 nm, depending on the polarisation, the reflectance runs from 43 to 52%, a contrast of 9 points.", "The absorption of a small sphere of it in water has no strong, clear peak between 0.5 and 5 eV, but rises to 49 μm² per μm³ by 5 eV. The sphere's plasmon needs ε₁ near −3.5 and a small ε₂.", "From 4.19 eV to 4.67 eV, ε₁ is negative for one polarisation and positive for another, and that is the widest of several such stretches. But to count as hyperbolic it has to be larger in size than ε₂ in both, and no such range is 0.05 eV wide. Within that stretch it comes nearest at 4.43 eV, where ε is −2.7 + 20i nearly perpendicular to the ab plane and 1.7 + 12i along b."]}, "run_times": {"this_property": ["r²SCAN single point with independent-particle optics (6 atoms, 420 k-points, 74 empty bands): 30 min on 4 vCPUs (AMD EPYC)."]}}